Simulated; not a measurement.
{"step": "Si2H6* → SiH3SiH2* + H*", "covered_by": "Co*, 6 in the cell, or 5.4 a nm²", "face": "CoSi₂(111)", "about": "Part of a network of reactions for the thermal atomic layer deposition of CoSi2 on itself. The slab was cut from the crystal at rev-vdW-DF2's lattice (a = 5.349 Å), and is 10.7 Å thick, with its lowest 50% of atoms held and Si outermost. In rev-vdW-DF2 it had the lowest surface energy of 18 endings of 9 low-index faces that aren't polar, each in its smallest cell, at chemical potentials midway between those of the film's equilibria with its two neighbouring solids. In rev-vdW-DF2's tests of this slab with Cl, CO and an adatom, a finer k-mesh than the energies' moved an energy of adsorption by up to 0.02 eV (1.6%), a wider cell (where the site was the same) by 0.01 eV (1.2%), and more held layers by 0.09 eV (7.5%), where the percentages are of those energies' mean size.", "method": "Plane-wave PAW DFT in our DFT code. rev-vdW-DF2 made the structures and vibrations, from starts that learned potentials proposed, and r²SCAN+rVV10, optB88-vdW and RPBE are single points on those structures. optB88-vdW is close kin to rev-vdW-DF2, so their agreement shows little. RPBE has no dispersion, so it binds large fragments too weakly, to the slab and to each other. A star marks what is adsorbed. Energies are electronic, with no zero-point energy unless they say so. PET-MAD ran with D3 dispersion. The slab is Co36Si72, with its lowest 54 atoms held, in a cell of 1.12 nm² by 27.5 Å, with a dipole correction. Its k-mesh is 2×2 shifted for structures and 3×3 shifted for energies, which are extrapolated from a Gaussian smearing of 0.2 eV. Each energy had a search for lower electronic states. rev-vdW-DF2's also tested for a magnet, and the other methods have spin only where it found one. But r²SCAN+rVV10, which favours magnets, was tried with spin on this layer in any case. In a bond or a structure the slab's atoms are marked (s) and the layer's (l), and z is from the slab's highest atom under the layer alone. Atoms count as bonded within 1.22 times the sum of their covalent radii plus 0.1 Å, and hollows of different stacking aren't told apart. Wavenumbers are with the slab held still, so by the reduced mass the stretch of a bond to one of its atoms is too low, by up to about half where that atom is much the lighter. The layer is held still too, so the stretch of a heavy atom's bond to one of its light atoms can be several times too low. The layer serves as the surface. Its atoms stay near their places in the lowest arrangement found in which all touch the slab, and none of the slab's moves by over about 1.8 Å. Each energy is taken against that layer alone. Whatever the equation names is added to the whole layer. Whether such a layer would form, or last at a process's temperature, isn't tested here. Each reactant and product is at its lowest found, in a cell of its own with the whole layer.", "the_layer_alone_in_rev-vdW-DF2": {"copies_by_their_bonds": {"Co to 3 Co and 4 Si": 6}}, "search": "The learned potential PET-MAD began 18 scans and 40 guesses with the bonds half made, and refined the lowest. DFT tried 2 of its lowest paths, and a lower one may exist. Moves between sites are taken to be faster than the step.", "known_errors": ["Against 15 barriers of small molecules on Ru, Rh, Ir and NiAl, derived from measurements (three are those of functionals that match molecular beams, one of them RPBE), the mean absolute error was 0.41 eV (46% of the mean size) in rev-vdW-DF2, 0.50 (55%) in r²SCAN+rVV10, 0.35 (39%) in optB88-vdW and 0.16 (18%) in RPBE. On average rev-vdW-DF2 put the 7 from the gas 0.56 eV (77%) too low, the 5 splittings on the surface 0.29 eV (31%) too low and the 3 recombinations 0.28 eV (22%) too high. In rev-vdW-DF2, 29 differences between them of over 0.2 eV (0.87 on average) were 58% off, and 86% had the right sign. So rev-vdW-DF2 missed our pass mark (0.2 eV and 25%, with differences under 50% off and 85% right in sign). RPBE met it. Trends between faces are barely tested. No measured case had a halogen, a precursor or a large ligand, or was on Mo or a silicide.", "That check is of clean faces. Among spectators only two values were checked, water's binding among O on Ru and CO's barrier to burning among O on Rh (with 0.44 of a layer, against the measured 0.5), and the mean absolute error was 0.18 eV (20% of the mean size) in rev-vdW-DF2, 0.33 (37%) in r²SCAN+rVV10, 0.18 (21%) in optB88-vdW and 0.27 (30%) in RPBE. These are too few for a pass.", "A lower arrangement may exist. A fragment that is no step's reactant has seldom had such a start.", "Of 161 random states and tops on covered faces, a search twice as long from another seed found one lower by over 0.1 eV for 29 (18%), by 1.12 eV at most, and only a higher one for 25. It found one for 1 of the 2 that had none.", "In 14 random cases with no spin in the narrower cells, VASP's r²SCAN+rVV10 gave the saddles' heights over their two ends within 0.008 eV of this program's on average (1.0% of their mean size), and 0.04 eV at worst."], "outcome": "In DFT a rough band between a minimum of the reactants and one of the products showed no saddle above both, so the top is the highest minimum on it.", "top_above_the_free_molecule_eV": {"covered": {"rev-vdW-DF2": -2.66, "r²SCAN+rVV10": -2.69, "optB88-vdW": -2.48, "RPBE": -1.64, "signs": "agree"}}, "top_above_the_products_eV": {"covered": {"rev-vdW-DF2": 0.67, "r²SCAN+rVV10": 0.97, "optB88-vdW": 0.48, "RPBE": 0.68, "range": "0.49 eV, 70% of their mean size (0.49 eV without RPBE)"}}, "rates": {"about": "By transition-state theory, at kT/h over the highest in free energy of the top and the two sides, with no tunnelling, diffusion or count of equivalent paths. Where two fragments meet, a constant is per site, and is to be multiplied by both coverages. The adsorbate's atoms vibrate harmonically on a rigid slab, with imaginary modes and those under 50 cm⁻¹ raised to that, which understates the entropy of what is loosely bound. They leave out the layer's own vibrations and the entropy of its arrangements. The reactants apart have no energy here, so no rise to them is counted.", "°C": [200, 300, 400], "backward": {"rev-vdW-DF2_zero_point_change_to_the_top_eV": -0.02, "rev-vdW-DF2_prefactor_over_the_top_at_300_°C_per_s": "6.2e+13", "log10_rate_constant_per_s": {"rev-vdW-DF2": [6.6, 8.0, 9.0], "r²SCAN+rVV10": [3.4, 5.4, 6.7], "optB88-vdW": [8.8, 9.8, 10.5], "RPBE": [6.6, 8.0, 9.0], "range": [5.4, 4.4, 3.8], "range_without_RPBE": [5.4, 4.4, 3.8]}}}, "in_rev-vdW-DF2": {"apart": {"H*": "H to 1 Co and 1 Si", "SiH3SiH2*": "Si to 4 Co and 3 Si; H to 1 Co (×3); Si to 1 Co"}, "along_the_path": {"before": {"eV_against_the_top_on_the_structures_mesh": 0.0, "parting_Si5–H8_Å": 1.89, "bonded": "Si to 1 Co; H to 1 Co (×3); Si to 2 Co and 1 Si"}, "top": {"eV_against_the_top_on_the_structures_mesh": 0.0, "parting_Si5–H8_Å": 1.89, "bonded": "Si to 1 Co; H to 1 Co (×3); Si to 2 Co and 1 Si"}, "after": {"eV_against_the_top_on_the_structures_mesh": -0.02, "parting_Si5–H8_Å": 2.54, "bonded": "Si to 1 Co; H to 1 Co (×3); Si to 2 Co and 1 Si"}}, "at_the_top": {"bonds_to_the_slab_Å": {"Si1–Co(l)": [2.35], "H2–Co(l)": [1.54], "Si5–Co(l)": [2.35, 2.41], "Si5–Si(s)": [2.63], "H7–Co(l)": [1.54], "H8–Co(l)": [1.53]}, "own_bonds_Å": {"Si1–H2": 1.75, "Si1–H3": 1.5, "Si1–H4": 1.5, "Si1–Si5": 2.35, "Si5–H6": 1.5, "Si5–H7": 1.82, "Si5–H8": 1.89}, "bader_charge_e": -0.04, "bader_charges_e": {"Si1": 1.67, "H2": -0.39, "H3": -0.65, "H4": -0.65, "Si5": 1.24, "H6": -0.63, "H7": -0.35, "H8": -0.29}, "work_function_eV": {"the_layer_alone": 4.79, "with_it": 5.03}, "wavenumbers_cm-1": "59 130 138 201 221 236 272 387 413 452 527 595 662 675 738 752 898 952 1752 1767 1803 2082 2101 2110"}}, "notes": ["Si2H6* has no energy on this layer, as no state was found in which both stay whole.", "Where a top lies below the reactants or the products, the barrier is only the rise to the higher of those."], "doubts": ["Some of these results are doubtful; see the notes after them."], "notes_on_the_results": {"doubts": ["H* has a moment in r²SCAN+rVV10 that differs from rev-vdW-DF2's by over 2 μB, so that energy may include the slab's own magnetism.", "SiH3SiH2* has a moment in r²SCAN+rVV10 that differs from rev-vdW-DF2's by over 2 μB, so that energy may include the slab's own magnetism.", "SiH3SiH2* on the clean face is 0.34 eV higher in rev-vdW-DF2 in the lowest pose found with no bond past the usual limit.", "The top has a moment in r²SCAN+rVV10 that differs from rev-vdW-DF2's by over 2 μB, so that energy may include the slab's own magnetism.", "The layer alone has a moment in r²SCAN+rVV10 that differs from rev-vdW-DF2's by over 2 μB, so that energy may include the slab's own magnetism.", "Another path has a saddle in rev-vdW-DF2, at +0.49 eV from this top."]}, "run_times": ["a search for a fragment's layers with the learned potential PET-MAD (134 atoms): 1,951 s on 16 vCPUs (AMD EPYC).", "anneals by molecular dynamics, and relaxations with a learned potential, and not DFT (114 atoms): 98 s on one shared H100.", "relaxations with a learned potential, and not DFT (114 atoms): 1 s on one shared H100.", "rev-vdW-DF2 relaxation of a slab in our DFT code, 4 runs (114 atoms): 121 to 277 s each on 16 vCPUs (AMD EPYC).", "rev-vdW-DF2 single point on a slab in our DFT code, with a search for lower electronic states, 3 runs (114 to 122 atoms): 68 to 695 s each on 16 vCPUs (AMD EPYC, Intel Xeon).", "a search for a fragment's poses with the learned potential PET-MAD (122 atoms): 1,154 s on 16 vCPUs (Intel Xeon).", "a search for a step's saddles with the learned potential PET-MAD (122 atoms): 1,737 s on 16 vCPUs (AMD EPYC).", "rev-vdW-DF2 search for a saddle and its ends in our DFT code, with the learned potential PET-MAD choosing the steps (122 atoms): 2,849 s on 16 vCPUs (Intel Xeon).", "r²SCAN+rVV10 single point on a slab in our DFT code, with a search for lower electronic states, 2 runs (114 to 122 atoms): 173 to 187 s each on 16 vCPUs (AMD EPYC).", "optB88-vdW single point on a slab in our DFT code, with a search for lower electronic states, 2 runs (114 to 122 atoms): 47 to 67 s each on 16 vCPUs (AMD EPYC).", "RPBE single point on a slab in our DFT code, with a search for lower electronic states, 2 runs (114 to 122 atoms): 55 to 86 s each on 16 vCPUs (AMD EPYC, Intel Xeon).", "r²SCAN+rVV10 single point on a slab in our DFT code, with a search for lower electronic states, 2 runs (114 to 122 atoms): 503 to 801 s each on 32 vCPUs (Intel Xeon).", "rev-vdW-DF2 force constants of an adsorbate by finite differences in our DFT code, 2 runs (122 atoms): 484 to 555 s each on 16 vCPUs (AMD EPYC, Intel Xeon)."]}